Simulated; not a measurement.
{"material": "amorphous Hf₀.₆In₀.₄O₁.₈ on GaN", "family": "amorphous insulators on GaN and silicon carbide", "design": {"channel": "GaN", "host": "Hf", "guest": "In", "share": 0.4, "nitrogen": 0}, "what": "one cell of amorphous Hf₀.₆In₀.₄O₁.₈", "formula": "Hf24In16O72", "method": "Quenched from the melt with the learned potential PET-MAD, which also gave the vibrations, and relaxed with its cell in r²SCAN (our DFT code). The gap with vibrations is from one snapshot, so its difference from the gap at rest is noisy. A gap is at Γ. It passes over one filled level for every 20 anions, and up to as many empty ones that are spread over fewer than ten atoms. The optical permittivity is from r²SCAN in VASP.", "check_against_measurements": {"summary": "Barriers for holes were compared with 18 photoemission values from three groups, mostly of simple oxides on GaN. A change of insulator within one group's values was 0.63 eV off, against 1.03 eV for predicting no change, but among the metal oxides alone it was hardly better than predicting no change. Barriers for electrons failed the same check (1.6 eV off, no better than no change), and oxynitrides, the interface's own dipole and the other properties are unchecked.", "properties": {"barrier for holes": {"bar": "missed, with an error in a change of 0.63 eV, where 0.5 was allowed and predicting no change gives 1.03", "least_change_taken_as_resolved": "0.65 eV"}}, "failed": {"barrier for electrons": "an error in a change of 1.63 eV, against a bar of 0.50 and 1.60 for predicting no change"}}, "known_limit": "Against 12 measured cases on GaN and SiC, ten of this method's conduction edges were within about 0.8 eV, as often high as low. MgO's was about 3 eV too low, and that of an oxide of Al and Ti 1.5 eV too high. So a change in the barrier for electrons between insulators was no better than predicting none.", "caveats": ["By our own rule, a cell is partly crystallised if its cations' strongest Bragg peak is over half a perfect crystal's. Glassy ones have 0.15 to 0.4 of it, and some lie between.", "The hybrid's gaps of these glasses can miss those of real films by about 2 eV either way. Silica's is 9.9 eV against a measured 8.9 (Afanas'ev and Stesmans, 2000), and MgO's barriers on GaN are 2.3 eV for holes and 0.1 for electrons, against a measured 1.2 and 2.8 (Supardan and colleagues, 2019)."], "quench_ps": 13.8, "partly_crystallised": false, "density_g_cm3": 7.919, "optical_permittivity_zz": 4.094, "gap_ev": {"r2scan": 3.02, "hse06": 4.035, "dielectric_dependent_pbe0": 4.723, "dielectric_dependent_pbe0_with_vibrations": 4.506}, "cations": {"Hf": {"anions_around": 6.375, "median_bond_angstrom": 2.107}, "In": {"anions_around": 5.438, "median_bond_angstrom": 2.157}}, "largest_force_left_ev_angstrom": 0.031, "structure_from_learned_potential": {"lattice_angstrom": [[11.512, 0.0, 0.0], [0.0, 11.512, 0.0], [0.0, 0.0, 11.512]], "sites_fractional": [["O", 0.7697, 0.5255, 0.0716], ["Hf", 0.936, 0.8471, 0.0524], ["Hf", 0.9357, 0.1756, 0.0446], ["Hf", 0.1137, 0.3094, 0.5922], ["In", 0.6233, 0.5844, 0.9845], ["O", 0.1728, 0.8357, 0.6262], ["O", 0.2264, 0.2394, 0.4533], ["O", 0.1221, 0.1913, 0.0069], ["In", 0.7508, 0.151, 0.2702], ["O", 0.4568, 0.4848, 0.3352], ["O", 0.6769, 0.9905, 0.3336], ["In", 0.9606, 0.7121, 0.3041], ["Hf", 0.424, 0.8148, 0.0522], ["O", 0.6442, 0.3062, 0.2401], ["O", 0.9319, 0.1646, 0.2221], ["O", 0.0042, 0.692, 0.6811], ["O", 0.555, 0.8937, 0.164], ["O", 0.8306, 0.4161, 0.6642], ["O", 0.4285, 0.8002, 0.6825], ["Hf", 0.3623, 0.661, 0.7819], ["In", 0.9221, 0.3398, 0.7982], ["In", 0.4843, 0.0093, 0.2978], ["Hf", 0.714, 0.838, 0.2391], ["Hf", 0.4575, 0.4071, 0.8443], ["O", 0.1572, 0.0355, 0.2185], ["O", 0.4007, 0.2588, 0.7497], ["In", 0.4618, 0.6534, 0.2699], ["O", 0.113, 0.3247, 0.7983], ["O", 0.1005, 0.867, 0.9702], ["Hf", 0.1214, 0.6468, 0.5499], ["O", 0.3373, 0.3148, 0.961], ["Hf", 0.8359, 0.2914, 0.5318], ["O", 0.2949, 0.6429, 0.6071], ["O", 0.6264, 0.7104, 0.3189], ["O", 0.4389, 0.7027, 0.4501], ["O", 0.5126, 0.1131, 0.4503], ["In", 0.1929, 0.3475, 0.088], ["O", 0.0728, 0.0403, 0.4631], ["In", 0.6238, 0.4051, 0.3887], ["O", 0.5467, 0.1709, 0.9432], ["Hf", 0.6277, 0.1723, 0.7904], ["O", 0.8572, 0.8463, 0.8078], ["Hf", 0.2519, 0.2177, 0.836], ["In", 0.0846, 0.1596, 0.3297], ["O", 0.7048, 0.0334, 0.874], ["O", 0.9388, 0.0155, 0.975], ["O", 0.9936, 0.5568, 0.1999], ["O", 0.031, 0.9928, 0.7382], ["In", 0.3919, 0.1798, 0.5736], ["Hf", 0.4154, 0.5386, 0.5212], ["O", 0.7595, 0.1084, 0.6708], ["O", 0.765, 0.6504, 0.6262], ["O", 0.1856, 0.7674, 0.4166], ["O", 0.9678, 0.2352, 0.6471], ["O", 0.6218, 0.3519, 0.7846], ["Hf", 0.6696, 0.4878, 0.6641], ["O", 0.5318, 0.0757, 0.6822], ["O", 0.2438, 0.5091, 0.4369], ["O", 0.9142, 0.3536, 0.037], ["O", 0.9486, 0.5143, 0.8458], ["O", 0.7092, 0.584, 0.8255], ["O", 0.0022, 0.5965, 0.4349], ["O", 0.5148, 0.9281, 0.9425], ["O", 0.3222, 0.736, 0.192], ["O", 0.5308, 0.1149, 0.1641], ["O", 0.0056, 0.3042, 0.4512], ["O", 0.2995, 0.476, 0.7953], ["Hf", 0.9443, 0.5361, 0.0366], ["Hf", 0.3005, 0.3687, 0.3591], ["Hf", 0.2189, 0.8657, 0.2614], ["O", 0.7527, 0.1687, 0.083], ["O", 0.4869, 0.5195, 0.6863], ["O", 0.464, 0.578, 0.8979], ["O", 0.128, 0.3407, 0.2599], ["O", 0.1187, 0.4819, 0.9965], ["O", 0.815, 0.4019, 0.3902], ["Hf", 0.6261, 0.0247, 0.0347], ["In", 0.0878, 0.8209, 0.7964], ["Hf", 0.3324, 0.8223, 0.5287], ["In", 0.9858, 0.4409, 0.3345], ["O", 0.3506, 0.9192, 0.3724], ["O", 0.5632, 0.403, 0.0101], ["O", 0.0507, 0.8263, 0.1959], ["O", 0.863, 0.1958, 0.8739], ["O", 0.4142, 0.3536, 0.5006], ["O", 0.6397, 0.8785, 0.5469], ["O", 0.6076, 0.5538, 0.5029], ["O", 0.8178, 0.79, 0.3936], ["O", 0.1072, 0.4814, 0.6336], ["O", 0.8415, 0.7429, 0.1666], ["Hf", 0.8575, 0.6732, 0.7783], ["Hf", 0.1324, 0.5073, 0.8176], ["Hf", 0.6862, 0.7258, 0.4885], ["In", 0.4735, 0.2657, 0.0912], ["O", 0.6599, 0.3333, 0.5529], ["O", 0.9321, 0.6973, 0.958], ["O", 0.1879, 0.6696, 0.8173], ["O", 0.351, 0.7935, 0.8972], ["O", 0.7699, 0.9311, 0.0933], ["O", 0.7811, 0.148, 0.4482], ["Hf", 0.8652, 0.0244, 0.8024], ["Hf", 0.1455, 0.0145, 0.6079], ["O", 0.326, 0.9965, 0.5976], ["O", 0.2801, 0.0496, 0.8674], ["Hf", 0.6554, 0.0467, 0.5303], ["In", 0.4191, 0.9482, 0.7863], ["In", 0.1859, 0.0155, 0.0303], ["In", 0.7271, 0.3525, 0.0828], ["O", 0.3214, 0.9389, 0.1203], ["O", 0.5311, 0.6792, 0.0999], ["O", 0.3403, 0.3179, 0.1948], ["O", 0.2083, 0.1754, 0.6641]]}, "structure_after_r2scan": {"lattice_angstrom": [[11.534, 0.152, 0.006], [0.152, 11.567, -0.0], [0.006, -0.0, 11.432]], "sites_fractional": [["O", 0.7668, 0.5242, 0.0707], ["Hf", 0.9405, 0.8504, 0.0583], ["Hf", 0.9318, 0.1756, 0.0398], ["Hf", 0.1105, 0.3028, 0.5932], ["In", 0.6213, 0.5845, 0.9811], ["O", 0.1762, 0.8371, 0.6315], ["O", 0.229, 0.2471, 0.4559], ["O", 0.1185, 0.1938, 0.0058], ["In", 0.7472, 0.1468, 0.2655], ["O", 0.457, 0.486, 0.3346], ["O", 0.6728, 0.9892, 0.3356], ["In", 0.9556, 0.7068, 0.3042], ["Hf", 0.4254, 0.8191, 0.0535], ["O", 0.6416, 0.3059, 0.2368], ["O", 0.9311, 0.1703, 0.2169], ["O", 0.0214, 0.6692, 0.687], ["O", 0.5586, 0.8936, 0.1615], ["O", 0.8308, 0.4114, 0.665], ["O", 0.4322, 0.7964, 0.6875], ["Hf", 0.357, 0.6652, 0.7895], ["In", 0.9216, 0.3389, 0.8056], ["In", 0.4786, 0.0089, 0.2954], ["Hf", 0.7139, 0.837, 0.241], ["Hf", 0.4527, 0.4077, 0.8438], ["O", 0.1515, 0.0338, 0.2189], ["O", 0.3906, 0.2673, 0.7477], ["In", 0.462, 0.6534, 0.2699], ["O", 0.1098, 0.3298, 0.7974], ["O", 0.1018, 0.8702, 0.9783], ["Hf", 0.1312, 0.6377, 0.5377], ["O", 0.3354, 0.3149, 0.9628], ["Hf", 0.8348, 0.2825, 0.5339], ["O", 0.2973, 0.6431, 0.6116], ["O", 0.6258, 0.7081, 0.3154], ["O", 0.4482, 0.7031, 0.4563], ["O", 0.5076, 0.1133, 0.4484], ["In", 0.189, 0.3523, 0.0864], ["O", 0.0831, 0.0461, 0.4672], ["In", 0.6215, 0.3991, 0.3898], ["O", 0.5536, 0.1711, 0.9412], ["Hf", 0.6444, 0.1743, 0.7935], ["O", 0.8738, 0.8444, 0.7843], ["Hf", 0.2479, 0.2205, 0.8394], ["In", 0.0837, 0.1626, 0.3286], ["O", 0.7098, 0.0217, 0.8716], ["O", 0.9359, 0.0168, 0.9709], ["O", 0.9868, 0.5516, 0.1976], ["O", 0.0402, 0.9981, 0.7473], ["In", 0.3947, 0.1845, 0.5774], ["Hf", 0.419, 0.538, 0.524], ["O", 0.7652, 0.1, 0.6635], ["O", 0.767, 0.6489, 0.6204], ["O", 0.1909, 0.766, 0.4191], ["O", 0.9665, 0.2294, 0.6514], ["O", 0.6213, 0.3524, 0.7878], ["Hf", 0.6706, 0.4846, 0.6669], ["O", 0.539, 0.0865, 0.6831], ["O", 0.2475, 0.5201, 0.4333], ["O", 0.91, 0.353, 0.0184], ["O", 0.943, 0.5172, 0.8424], ["O", 0.7101, 0.588, 0.822], ["O", 0.0035, 0.5908, 0.4321], ["O", 0.5175, 0.928, 0.9411], ["O", 0.3215, 0.7394, 0.1929], ["O", 0.5315, 0.1138, 0.1632], ["O", 0.002, 0.2984, 0.451], ["O", 0.2948, 0.4839, 0.7994], ["Hf", 0.9393, 0.5412, 0.0318], ["Hf", 0.3003, 0.3739, 0.3587], ["Hf", 0.2179, 0.8664, 0.2661], ["O", 0.7512, 0.1697, 0.0797], ["O", 0.4869, 0.5128, 0.6872], ["O", 0.4628, 0.5789, 0.898], ["O", 0.1273, 0.343, 0.2612], ["O", 0.1107, 0.4838, 0.9911], ["O", 0.8105, 0.397, 0.3923], ["Hf", 0.6288, 0.0231, 0.0316], ["In", 0.0849, 0.8202, 0.8009], ["Hf", 0.3364, 0.8214, 0.5347], ["In", 0.977, 0.4359, 0.333], ["O", 0.3501, 0.9182, 0.3775], ["O", 0.5594, 0.4043, 0.0102], ["O", 0.0487, 0.825, 0.2058], ["O", 0.8401, 0.1964, 0.8654], ["O", 0.4163, 0.3559, 0.498], ["O", 0.6309, 0.8786, 0.5453], ["O", 0.6086, 0.5487, 0.5047], ["O", 0.8114, 0.7857, 0.3962], ["O", 0.1178, 0.4731, 0.6242], ["O", 0.842, 0.7415, 0.1637], ["Hf", 0.8607, 0.6702, 0.7683], ["Hf", 0.1255, 0.5179, 0.8057], ["Hf", 0.6758, 0.7236, 0.4881], ["In", 0.4754, 0.2671, 0.0927], ["O", 0.6595, 0.3274, 0.556], ["O", 0.9317, 0.7043, 0.9557], ["O", 0.1873, 0.6741, 0.8365], ["O", 0.3499, 0.802, 0.9002], ["O", 0.7758, 0.9381, 0.1031], ["O", 0.778, 0.1455, 0.4432], ["Hf", 0.8686, 0.021, 0.7952], ["Hf", 0.1512, 0.0138, 0.6142], ["O", 0.3329, 0.9945, 0.6071], ["O", 0.2843, 0.0542, 0.872], ["Hf", 0.6527, 0.045, 0.5267], ["In", 0.424, 0.9522, 0.784], ["In", 0.1896, 0.0175, 0.0314], ["In", 0.7246, 0.3528, 0.0784], ["O", 0.3265, 0.9451, 0.129], ["O", 0.5283, 0.6797, 0.0983], ["O", 0.3388, 0.3193, 0.1955], ["O", 0.2089, 0.1729, 0.6677]]}, "run_times": ["r²SCAN and HSE06 on the channel's crystal in our DFT code (4 atoms): 11 s on 16 vCPUs (Intel Xeon).", "melt, quench and vibrations of the glass with PET-MAD, 6 runs (112 atoms): 2,584 to 2,791 s each on 4 vCPUs (AMD EPYC).", "r²SCAN relaxation of the glass in our DFT code, 6 runs (112 atoms): 167 to 700 s each on 16 vCPUs (AMD EPYC, Intel Xeon).", "levels of the glass in our DFT code, once with HSE06 and twice with dielectric-dependent PBE0, 6 runs (112 atoms): 450 to 1,529 s each on 16 vCPUs (AMD EPYC, Intel Xeon).", "melt and quench of the insulator on the channel with PET-MAD, 10 runs (289 atoms): 1,166 to 2,206 s each on 16 vCPUs (AMD EPYC).", "r²SCAN relaxation of the stack in our DFT code, 10 runs (379 atoms): 403 to 1,829 s each on 16 vCPUs (AMD EPYC, Intel Xeon)."]}